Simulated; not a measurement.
{"formula": "GaV4S8", "space_group": "F-43m", "property": "the elastic constants, and the bulk, shear and Young's moduli", "method": {"name": "small strains, starting from the crystal as relaxed in RPBE", "program": "our DFT code", "run_in": "RPBE", "as_run": ["Our DFT code strained the relaxed crystal, in RPBE."], "in_general": "The cell is strained slightly along each independent direction, its atoms are relaxed, and the elastic constants are read from the stresses, in the ground state's own method and magnetic order. The moduli are Hill's means for a dense polycrystal at 0 K. They say how a perfect crystal gives at first, and nothing of when it yields or breaks. Our DFT code, VASP or ABINIT gives the forces and stresses, and our own scripts fit the constants to them. Outside our DFT code they also relax the atoms, and they correct VASP's stress for its cutoff.", "caveats": ["The ground state's runs didn't search the filling of the open d or f shell, so a state of lower energy, perhaps with a gap, may have been missed."]}, "notes": ["Our DFT code strained the relaxed crystal, in RPBE."], "values": {"bulk_modulus_in_GPa": 65, "shear_modulus_in_GPa": 42, "Young's_modulus_in_GPa": 104}, "structure": {"cell": {"a": 9.851}, "sites": [["Ga", "4a", 0, 0, 0], ["V", "16e", 0.3942, 0.3942, 0.3942], ["S", "16e", 0.1364, 0.1364, 0.1364], ["S", "16e", 0.6273, 0.6273, 0.6273]], "relaxed_in": "RPBE", "starting_structure": "a measured one from the Crystallography Open Database"}, "notes_on_the_results": {"notes": ["Elastic constants in GPa (atoms relaxed under strains of about 2%): C₁₁ = 110, C₁₂ = 42.6, C₄₄ = 48.7.", "A polycrystal, by Hill's mean: bulk modulus 65.0 GPa, shear modulus 42.0 GPa, Young's modulus 104 GPa, Poisson's ratio 0.23."]}, "run_times": {"this_calculation": ["Our DFT code, RPBE relaxation in a fixed cell for the elastic constants, 3 runs (13 atoms, 10×10×10 k-mesh, spin-polarised): from 43 s (2 steps) to 6.7 min (6 steps) on 16 vCPUs (Intel Xeon), summing to 14 min."]}}